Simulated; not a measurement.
{"series": "Permittivity and gap: perovskite SrTiO₃ with 4 Ba for Sr in 8 formula units, with its cations in a quasi-random order, as a (hkl) film at −2% biaxial strain", "what_changes": "the film's plane", "about": "These values are gathered from the members' own records, and the series may have further members that aren't given here. A pair of members is compared in the methods that have both. The methods disagree on it if two put it in opposite orders, each by more than any stated margin, and it's otherwise too close to tell if one is within that margin. Signs are counted likewise. A percentage is null where the mean size is within the margin. Agreement between methods doesn't show that they're right.", "quantities": [{"quantity": "1000 over the static permittivity normal to the film", "methods_and_checks": ["DFT in VASP at 0 K, in small ordered cells, from structures that the learned potential PET-MAD proposed. Each functional has its own relaxations. A ferroelectric cell's permittivity is that of one frozen domain. So a dopant or strain that makes it more polar can lower it here, and yet raise it at room temperature, by bringing the Curie point nearer. No such permittivity has a check against measurements. Of the checks against measurements that bear on such cells, r²SCAN+rVV10 passed 2 and missed 4, as the members' records say. It missed the check of changes with doping and alloying. A doped cell is one arrangement in one shape of cell, either of which can decide the sign of a change. Undoped SrTiO₃ is slightly ferroelectric here in r²SCAN+rVV10 and PBEsol, but not in the LDA, so a change that undoes this can raise its permittivity. The real crystal isn't polar even when cold, because of its ions' quantum motion, which is left out here."], "members": [{"member": "(001)", "note": "As the cell repeats, its added Ba atoms form an endless network of sites under 4 Å apart. By formal charges, its ions' shifts give a polarisation in µC/cm² of 25.7 in r²SCAN+rVV10, 27.3 in PBEsol and 23.8 in the LDA. Its own record lists a doubt.", "r²SCAN+rVV10": 35.0, "PBEsol": 33.4, "LDA": 28.3}, {"member": "(110)", "note": "As the cell repeats, its added Ba atoms form an endless network of sites under 4 Å apart. By formal charges, its ions' shifts give a polarisation in µC/cm² of 16.5 in r²SCAN+rVV10, 18 in PBEsol and 12.8 in the LDA. Its own record lists a doubt.", "r²SCAN+rVV10": 13.7, "PBEsol": 14.3, "LDA": 7.3}, {"member": "(111)", "note": "As the cell repeats, its added Ba atoms form an endless network of sites under 4 Å apart. By formal charges, its ions' shifts give a polarisation in µC/cm² of 12.7 in r²SCAN+rVV10, 14.3 in PBEsol and 0 in the LDA. In the LDA a direction is too flat to resolve, so the value may be as low as 0. Its own record lists a doubt.", "r²SCAN+rVV10": 6.8, "PBEsol": 7.5, "LDA": 0.1}], "agreement": {"margin": 0.4, "all methods": {"on_each_member's_sign": {"agree": 2, "disagree": 0, "too_close_to_tell": 1}, "on_each_pair's_order": {"agree": 3, "disagree": 0}}, "PBEsol against r²SCAN+rVV10": {"on_each_member's_sign": {"agree": 3, "disagree": 0}, "on_each_pair's_order": {"agree": 3, "disagree": 0}, "mean_difference": -0.1, "mean_absolute_difference_as_percent_of_the_mean_size": 5.2, "mean_absolute_difference_in_changes_between_members_as_percent_of_their_mean_size": 8.2}, "LDA against r²SCAN+rVV10": {"on_each_member's_sign": {"agree": 2, "disagree": 0, "too_close_to_tell": 1}, "on_each_pair's_order": {"agree": 3, "disagree": 0}, "mean_difference": -6.6, "mean_absolute_difference_as_percent_of_the_mean_size": 35.7, "mean_absolute_difference_in_changes_between_members_as_percent_of_their_mean_size": 1.1}}}, {"quantity": "1000 over the mean static permittivity", "methods_and_checks": ["DFT in VASP at 0 K, in small ordered cells, from structures that the learned potential PET-MAD proposed. Each functional has its own relaxations. A ferroelectric cell's permittivity is that of one frozen domain. So a dopant or strain that makes it more polar can lower it here, and yet raise it at room temperature, by bringing the Curie point nearer. No such permittivity has a check against measurements. Of the checks against measurements that bear on such cells, r²SCAN+rVV10 passed 2 and missed 4, as the members' records say. It missed the check of changes with doping and alloying. A doped cell is one arrangement in one shape of cell, either of which can decide the sign of a change. Undoped SrTiO₃ is slightly ferroelectric here in r²SCAN+rVV10 and PBEsol, but not in the LDA, so a change that undoes this can raise its permittivity. The real crystal isn't polar even when cold, because of its ions' quantum motion, which is left out here."], "members": [{"member": "(001)", "note": "As the cell repeats, its added Ba atoms form an endless network of sites under 4 Å apart. By formal charges, its ions' shifts give a polarisation in µC/cm² of 25.7 in r²SCAN+rVV10, 27.3 in PBEsol and 23.8 in the LDA. Its own record lists a doubt.", "r²SCAN+rVV10": 12.5, "PBEsol": 11.9, "LDA": 14.4}, {"member": "(110)", "note": "As the cell repeats, its added Ba atoms form an endless network of sites under 4 Å apart. By formal charges, its ions' shifts give a polarisation in µC/cm² of 16.5 in r²SCAN+rVV10, 18 in PBEsol and 12.8 in the LDA. Its own record lists a doubt.", "r²SCAN+rVV10": 10.5, "PBEsol": 10.4, "LDA": 8.1}, {"member": "(111)", "note": "As the cell repeats, its added Ba atoms form an endless network of sites under 4 Å apart. By formal charges, its ions' shifts give a polarisation in µC/cm² of 12.7 in r²SCAN+rVV10, 14.3 in PBEsol and 0 in the LDA. In the LDA a direction is too flat to resolve, so the value may be as low as 0. Its own record lists a doubt.", "r²SCAN+rVV10": 6.5, "PBEsol": 6.8, "LDA": 0.2}], "agreement": {"margin": 0.4, "all methods": {"on_each_member's_sign": {"agree": 2, "disagree": 0, "too_close_to_tell": 1}, "on_each_pair's_order": {"agree": 3, "disagree": 0}}, "PBEsol against r²SCAN+rVV10": {"on_each_member's_sign": {"agree": 3, "disagree": 0}, "on_each_pair's_order": {"agree": 3, "disagree": 0}, "mean_difference": -0.133, "mean_absolute_difference_as_percent_of_the_mean_size": 3.4, "mean_absolute_difference_in_changes_between_members_as_percent_of_their_mean_size": 15.0}, "LDA against r²SCAN+rVV10": {"on_each_member's_sign": {"agree": 2, "disagree": 0, "too_close_to_tell": 1}, "on_each_pair's_order": {"agree": 3, "disagree": 0}, "mean_difference": -2.27, "mean_absolute_difference_as_percent_of_the_mean_size": 35.9, "mean_absolute_difference_in_changes_between_members_as_percent_of_their_mean_size": 136.7}}}, {"quantity": "the permittivity between fields of ±1 MV/cm normal to the film", "methods_and_checks": ["DFT in VASP at 0 K, in small ordered cells, from structures that the learned potential PET-MAD proposed. Each functional has its own relaxations. Of the checks against measurements that bear on such cells, r²SCAN+rVV10 passed none and missed 1, as the members' records say. A doped cell is one arrangement in one shape of cell, either of which can decide the sign of a change."], "members": [{"member": "(001)", "note": "As the cell repeats, its added Ba atoms form an endless network of sites under 4 Å apart. Its own record lists a doubt.", "r²SCAN+rVV10": 28.5, "PBEsol": 30.0, "LDA": 35.5}, {"member": "(110)", "note": "As the cell repeats, its added Ba atoms form an endless network of sites under 4 Å apart. The field switches it in every functional. Its own record lists a doubt.", "r²SCAN+rVV10": 355.0, "PBEsol": 373.0, "LDA": 320.0}, {"member": "(111)", "note": "As the cell repeats, its added Ba atoms form an endless network of sites under 4 Å apart. The field switches it in r²SCAN+rVV10 and PBEsol. Its own record lists a doubt.", "r²SCAN+rVV10": 333.0, "PBEsol": 352.0, "LDA": 285.0}], "agreement": {"margin": 9.6, "all methods": {"on_each_member's_sign": {"agree": 3, "disagree": 0}, "on_each_pair's_order": {"agree": 3, "disagree": 0}}, "PBEsol against r²SCAN+rVV10": {"on_each_member's_sign": {"agree": 3, "disagree": 0}, "on_each_pair's_order": {"agree": 3, "disagree": 0}, "mean_difference": 12.8, "mean_absolute_difference_as_percent_of_the_mean_size": 5.4, "mean_absolute_difference_in_changes_between_members_as_percent_of_their_mean_size": 5.4}, "LDA against r²SCAN+rVV10": {"on_each_member's_sign": {"agree": 3, "disagree": 0}, "on_each_pair's_order": {"agree": 3, "disagree": 0}, "mean_difference": -25.3, "mean_absolute_difference_as_percent_of_the_mean_size": 12.6, "mean_absolute_difference_in_changes_between_members_as_percent_of_their_mean_size": 16.8}}}, {"quantity": "the gap, in eV", "methods_and_checks": ["DFT in VASP at 0 K, in small ordered cells, from structures that the learned potential PET-MAD proposed. Each functional has its own relaxations, but for the hybrids and any G₀W₀, which are on the r²SCAN+rVV10 structures. Of the checks against measurements that bear on such cells, HSE06 passed 1 and missed none, as the members' records say. A doped cell is one arrangement in one shape of cell, either of which can decide the sign of a change."], "members": [{"member": "(001)", "note": "As the cell repeats, its added Ba atoms form an endless network of sites under 4 Å apart. Its own record lists a doubt.", "r²SCAN+rVV10": 2.3, "PBEsol": 1.9, "LDA": 1.89, "HSE06": 3.43, "dielectric-dependent hybrid": 3.41}, {"member": "(110)", "note": "As the cell repeats, its added Ba atoms form an endless network of sites under 4 Å apart. Its own record lists a doubt.", "r²SCAN+rVV10": 2.35, "PBEsol": 1.95, "LDA": 1.85, "HSE06": 3.45, "dielectric-dependent hybrid": 3.39}, {"member": "(111)", "note": "As the cell repeats, its added Ba atoms form an endless network of sites under 4 Å apart. Its own record lists a doubt.", "r²SCAN+rVV10": 2.36, "PBEsol": 1.97, "LDA": 1.79, "HSE06": 3.46, "dielectric-dependent hybrid": 3.37}], "agreement": {"margin": 0.02, "all methods": {"on_each_member's_sign": {"agree": 3, "disagree": 0}, "on_each_pair's_order": {"agree": 0, "disagree": 2, "too_close_to_tell": 1}}, "PBEsol against r²SCAN+rVV10": {"on_each_member's_sign": {"agree": 3, "disagree": 0}, "on_each_pair's_order": {"agree": 2, "disagree": 0, "too_close_to_tell": 1}, "mean_difference": -0.397, "mean_absolute_difference_as_percent_of_the_mean_size": 17.0, "mean_absolute_difference_in_changes_between_members_as_percent_of_their_mean_size": 16.7}, "LDA against r²SCAN+rVV10": {"on_each_member's_sign": {"agree": 3, "disagree": 0}, "on_each_pair's_order": {"agree": 0, "disagree": 2, "too_close_to_tell": 1}, "mean_difference": -0.493, "mean_absolute_difference_as_percent_of_the_mean_size": 21.1, "mean_absolute_difference_in_changes_between_members_as_percent_of_their_mean_size": 266.7}, "HSE06 against r²SCAN+rVV10": {"on_each_member's_sign": {"agree": 3, "disagree": 0}, "on_each_pair's_order": {"agree": 1, "disagree": 0, "too_close_to_tell": 2}, "mean_difference": 1.11, "mean_absolute_difference_as_percent_of_the_mean_size": 47.5, "mean_absolute_difference_in_changes_between_members_as_percent_of_their_mean_size": 50.0}, "dielectric-dependent hybrid against r²SCAN+rVV10": {"on_each_member's_sign": {"agree": 3, "disagree": 0}, "on_each_pair's_order": {"agree": 0, "disagree": 1, "too_close_to_tell": 2}, "mean_difference": 1.05, "mean_absolute_difference_as_percent_of_the_mean_size": 45.1, "mean_absolute_difference_in_changes_between_members_as_percent_of_their_mean_size": 166.7}}}]}